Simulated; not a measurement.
{"material": "amorphous Si₈₃Zn₁₇ oxide", "family": "silicate glasses and oxynitrides", "design": {"base": "Si", "second": "Zn", "second_percent": 17, "third": null, "third_percent": 0, "fourth": null, "fourth_percent": 0, "nitrogen": 0}, "nominal_atomic_percent": {"O": 64.66, "Si": 29.33, "Zn": 6.01}, "method": "One cell of this glass, which learned potentials quenched from the melt and DFT then relaxed. One cell's values scatter about the glass's. Springs kept the hot anions from pairing. So fast a quench leaves more disorder than a real glass has, and the composition may really crystallise or unmix. VASP then calculated the cells in r²SCAN+rVV10 at one k-point, without spin. A cell counts as relaxed if no force is over 0.15 eV/Å. A learned potential proposes how the ions follow a strain or a field, and directions in which it slides are pinned. That can leave one cell's modulus a fifth too high. The moduli are Voigt's averages, an upper bound. Neighbours are counted within 1.32 times the cation's usual distance to its three nearest anions, and their means are over the cations. The mean bond length averages each kind of bond's median. The formation energy is from the elements' crystals and molecules, whose runs had their own cutoff and k-meshes, with no correction. The electrons' responses are plain r²SCAN's. The spectrum is of independent electrons on a finer mesh, with the empty bands raised by HSE06's shift. Tauc's line is fitted where α is 30,000 to 200,000 per cm, and no gap is given where it ends well below the cells' lowest transitions. The index is at 633 nm, from ε∞ in a finite field, with that spectrum's dispersion.", "check_against_measurements": {"summary": "Against measurements on dense films and bulk glasses of oxides and oxynitrides, this method's mean error, and its root-mean-square error in a change, were: density 1% low and 5% (45 cases); Young's modulus 18% low and 21% (29 cases); index 1% high and 3% (34 cases); dielectric constant κ 3% low and 37% (76 cases); Tauc gap 13% low and 23% (31 cases, and 1 with no value). Over amorphous materials of all sorts, they were 1% high and 2% for 50 bond lengths, and 1% high and 13% for 53 coordination numbers. No formation energy or thermal conductivity was compared.", "properties": {"density": {"bar": "met", "least_change_taken_as_resolved": "12%"}, "Young's modulus": {"bar": "missed, with an error in a change of 21% (23% among films), against a bar of 11% and 64% for predicting no change", "least_change_taken_as_resolved": "26%"}, "refractive index": {"bar": "missed, with an error in a change of 4.1% among films, against a bar of 3.5% and 19% for predicting no change", "least_change_taken_as_resolved": "7%"}, "dielectric constant κ": {"bar": "missed, with an error in a change of 37% (45% among films), against a bar of 15% and 90% for predicting no change", "least_change_taken_as_resolved": "57%"}, "Tauc gap": {"bar": "missed, with an error in a change of 23%, against a bar of 9% and 39% for predicting no change", "least_change_taken_as_resolved": "26%"}, "mean bond length": {"bar": "missed, with an error in a change of 2.7% among films, against a bar of 2% and 22% for predicting no change", "least_change_taken_as_resolved": "4%"}, "mean coordination number": {"bar": "missed, with an error in a change of 13% (15% among films), against a bar of 10% and 69% for predicting no change", "least_change_taken_as_resolved": "17%"}}}, "atoms_in_the_cell": {"O": 64, "Si": 29, "Zn": 6}, "density_g_per_cm3": 2.77, "youngs_modulus_gpa": 74.766, "mean_coordination": 4.057, "mean_bond_length_angstrom": 1.683, "formation_energy_ev_per_atom": -2.787, "static_dielectric_constant": 6.264, "refractive_index": 1.55, "tauc_gap_ev": 5.61, "bulk_modulus_gpa": 54.051, "shear_modulus_gpa": 29.448, "electronic_dielectric_constant": 2.374, "hse06_gap_between_levels_at_gamma_ev": 5.574, "failures": [], "structure_from_the_learned_potential": {"cubic_cell_side_angstrom": 11.04, "positions_angstrom": {"O": [[1.054, 10.267, 7.764], [4.431, 10.272, 10.417], [7.054, 5.936, 10.58], [5.284, 7.409, 9.16], [5.138, 1.169, 4.004], [10.905, 5.923, 9.831], [9.23, 6.526, 7.158], [8.879, 9.262, 4.245], [0.701, 6.184, 5.654], [4.39, 10.824, 1.845], [4.329, 6.283, 6.781], [7.729, 0.456, 3.987], [0.524, 2.252, 0.869], [2.84, 1.29, 6.065], [2.687, 1.142, 8.549], [4.671, 9.608, 3.963], [0.119, 7.945, 8.281], [7.835, 2.016, 8.095], [6.6, 9.368, 0.37], [4.138, 7.702, 1.367], [2.653, 3.348, 4.508], [9.114, 1.915, 10.51], [9.336, 2.653, 6.043], [0.29, 1.624, 7.36], [2.528, 3.627, 10.881], [9.276, 5.19, 5.267], [2.91, 5.341, 2.491], [4.693, 4.747, 9.779], [2.053, 8.299, 6.5], [7.301, 6.688, 4.878], [2.649, 0.587, 3.684], [7.476, 5.167, 2.793], [10.966, 4.61, 7.442], [0.286, 8.434, 4.53], [6.965, 2.668, 2.913], [9.41, 7.063, 3.117], [2.961, 2.773, 2.164], [0.351, 0.772, 9.793], [4.917, 0.25, 7.216], [6.879, 6.747, 7.302], [0.533, 1.761, 4.79], [2.832, 1.129, 0.211], [2.841, 6.185, 11.033], [7.035, 7.678, 2.35], [7.442, 4.423, 6.84], [6.973, 3.417, 10.032], [7.246, 10.218, 6.217], [2.605, 8.555, 9.099], [5.178, 8.701, 6.788], [6.795, 2.261, 5.625], [2.759, 7.331, 4.283], [4.959, 4.177, 3.536], [1.493, 7.434, 1.846], [2.118, 9.803, 0.917], [0.068, 3.383, 9.646], [9.706, 0.125, 5.798], [6.501, 9.863, 8.732], [5.684, 4.244, 1.098], [6.708, 0.823, 10.29], [8.973, 7.737, 9.992], [0.236, 8.438, 10.822], [10.711, 9.251, 2.182], [2.152, 4.962, 8.794], [4.494, 2.819, 7.525]], "Si": [[7.828, 6.659, 3.331], [6.117, 4.632, 10.628], [5.34, 7.228, 7.598], [7.863, 2.86, 6.685], [2.154, 2.436, 0.819], [0.88, 8.78, 1.195], [2.897, 6.682, 1.597], [3.389, 10.733, 0.556], [6.295, 4.101, 2.589], [6.669, 1.658, 4.136], [3.381, 3.966, 3.181], [8.395, 10.528, 5.101], [4.159, 0.018, 3.458], [10.559, 7.52, 9.724], [10.491, 1.534, 5.992], [10.099, 8.495, 3.503], [0.508, 4.738, 8.929], [3.109, 4.878, 10.119], [1.523, 8.742, 7.993], [7.673, 2.01, 9.725], [6.104, 10.345, 10.242], [2.152, 1.781, 4.715], [5.986, 10.098, 7.221], [3.778, 1.416, 7.364], [10.731, 2.076, 10.491], [1.455, 7.529, 5.177], [7.96, 5.891, 6.182], [1.133, 0.687, 8.374], [10.399, 5.638, 6.335]], "Zn": [[4.269, 4.52, 7.111], [7.568, 7.689, 0.422], [3.899, 7.965, 10.303], [7.862, 6.637, 8.923], [4.029, 8.295, 5.242], [5.49, 8.835, 2.199]]}}, "structure_relaxed_by_dft": {"cubic_cell_side_angstrom": 11.017, "positions_angstrom": {"O": [[1.072, 10.254, 7.741], [4.424, 10.237, 10.387], [7.051, 5.927, 10.55], [5.273, 7.399, 9.16], [5.121, 1.161, 3.998], [10.877, 5.915, 9.803], [9.202, 6.517, 7.137], [8.863, 9.226, 4.249], [0.695, 6.169, 5.63], [4.385, 10.8, 1.837], [4.294, 6.289, 6.772], [7.718, 0.449, 3.978], [0.528, 2.251, 0.882], [2.844, 1.267, 6.056], [2.684, 1.16, 8.543], [4.661, 9.576, 3.958], [0.118, 7.933, 8.247], [7.814, 2.002, 8.076], [6.591, 9.35, 0.388], [4.123, 7.695, 1.373], [2.649, 3.333, 4.508], [9.091, 1.913, 10.492], [9.31, 2.652, 6.028], [0.286, 1.633, 7.356], [2.534, 3.61, 10.847], [9.243, 5.177, 5.243], [2.895, 5.324, 2.491], [4.681, 4.748, 9.741], [2.058, 8.281, 6.472], [7.276, 6.682, 4.864], [2.634, 0.572, 3.673], [7.473, 5.143, 2.793], [10.929, 4.595, 7.419], [0.301, 8.423, 4.506], [6.939, 2.649, 2.882], [9.406, 7.041, 3.106], [2.98, 2.763, 2.16], [0.35, 0.763, 9.784], [4.921, 0.258, 7.227], [6.848, 6.731, 7.281], [0.53, 1.757, 4.785], [2.832, 1.127, 0.203], [2.824, 6.172, 11.015], [7.027, 7.651, 2.338], [7.42, 4.414, 6.835], [6.951, 3.412, 10.006], [7.234, 10.193, 6.208], [2.603, 8.52, 9.074], [5.162, 8.694, 6.788], [6.773, 2.262, 5.603], [2.767, 7.296, 4.259], [4.956, 4.18, 3.542], [1.474, 7.419, 1.845], [2.117, 9.782, 0.916], [0.072, 3.371, 9.626], [9.689, 0.121, 5.801], [6.512, 9.828, 8.726], [5.655, 4.258, 1.093], [6.681, 0.826, 10.273], [8.951, 7.734, 9.968], [0.248, 8.426, 10.785], [10.677, 9.251, 2.168], [2.146, 4.955, 8.765], [4.494, 2.825, 7.507]], "Si": [[7.824, 6.637, 3.322], [6.1, 4.631, 10.596], [5.316, 7.223, 7.596], [7.837, 2.851, 6.672], [2.159, 2.431, 0.821], [0.871, 8.769, 1.188], [2.883, 6.67, 1.605], [3.386, 10.71, 0.549], [6.281, 4.093, 2.578], [6.654, 1.648, 4.118], [3.378, 3.957, 3.186], [8.384, 10.5, 5.095], [4.147, 0.008, 3.449], [10.535, 7.512, 9.694], [10.468, 1.534, 5.987], [10.082, 8.481, 3.488], [0.501, 4.726, 8.904], [3.098, 4.873, 10.094], [1.526, 8.723, 7.963], [7.652, 2.004, 9.706], [6.098, 10.32, 10.227], [2.148, 1.764, 4.712], [5.986, 10.08, 7.221], [3.778, 1.418, 7.358], [10.707, 2.07, 10.484], [1.462, 7.506, 5.152], [7.927, 5.88, 6.166], [1.134, 0.693, 8.365], [10.37, 5.624, 6.31]], "Zn": [[4.245, 4.527, 7.118], [7.552, 7.663, 0.416], [3.891, 7.965, 10.303], [7.851, 6.63, 8.892], [4.033, 8.26, 5.236], [5.493, 8.819, 2.196]]}}, "run_times": ["melt and quench on the learned potential PET-MAD-S 1.6, 6 runs (99 atoms): 3,262 to 10,519 s each on 4 vCPUs (AMD EPYC, Intel Xeon).", "r²SCAN+rVV10 relaxation in VASP, 6 runs (99 atoms): 401 to 2,779 s each on 16 vCPUs (AMD EPYC, Intel Xeon).", "r²SCAN response to a field in VASP, 4 runs (99 atoms): 768 to 1,170 s each on 16 vCPUs (Intel Xeon).", "r²SCAN response to a field in VASP (again, by damped steps, as the Born charges had missed their sum rule), 2 runs (99 atoms): 854 to 1,179 s each on 16 vCPUs (AMD EPYC).", "r²SCAN+rVV10 force constants in VASP, 4 runs (99 atoms): 790 to 1,232 s each on 16 vCPUs (AMD EPYC, Intel Xeon).", "r²SCAN+rVV10 elastic constants in VASP, 6 runs (99 atoms): 1,498 to 4,752 s each on 16 vCPUs (AMD EPYC, Intel Xeon).", "HSE06 levels in VASP, 4 runs (99 atoms): 138 to 166 s each on 16 vCPUs (AMD EPYC, Intel Xeon).", "r²SCAN optical spectrum in VASP, 4 runs (99 atoms): 443 to 949 s each on 16 vCPUs (AMD EPYC, Intel Xeon)."]}